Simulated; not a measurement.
{"formula": "La2NiO4", "space_group": "P4_2/ncm", "property": "magnetic ordering temperature, exchange couplings and magnons", "method": {"name": "r²SCAN linear response, with a classical Monte Carlo", "program": "The DFT code and UppASD 6.0.2"}, "notes": ["These values belong to the calculated collinear order, which may well not be the real one, and another order would have others.", "The spins are turned slightly, with all the electrons free to relax, and the energy is mapped on E = −Σ J e·e over pairs of unit vectors, so a positive J favours parallel spins.", "The magnons are from linear spin-wave theory without anisotropy.", "The response leaves out the U with which the crystal was relaxed.", "The Curie–Weiss temperature is much rougher than an ordering temperature, and can have the wrong sign where couplings compete.", "A coupling's neighbours are the number of such pairs that an atom of its first site has, on average.", "With the same couplings, quantum spins S would have mean-field and Curie–Weiss temperatures (S + 1)/S times as large as these classical ones.", "The remaining notes are on the crystal's structure and ground state.", "In our tests on oxides of divalent Mn or Ni, the gap in r²SCAN with a U was mostly too narrow, by up to 1.8 eV.", "r²SCAN+U can choose the wrong magnetic order, or give one to a crystal that really has none."], "caution": "Some of these results are doubtful; see the notes after them.", "values": {"neel_temperature_K": 233, "mean_field_temperature_K": 513, "curie_weiss_temperature_K": -475, "model_keeps_the_order": true, "magnon_bandwidth_meV": 149, "fastest_magnon_speed_km_per_s": 63, "slowest_magnon_speed_km_per_s": 0.52, "mean_spins_with_what_they_induce_μB": {"Ni": 1.84}, "chief_couplings": [{"pair": "Ni–Ni", "distance_Å": 3.92, "neighbours": 4, "spins": "opposed", "J_meV": -31.9}, {"pair": "Ni–Ni", "distance_Å": 5.55, "neighbours": 4, "spins": "parallel", "J_meV": 0.09}, {"pair": "Ni–Ni", "distance_Å": 6.81, "neighbours": 8, "spins": "half opposed", "J_meV": 0.04}, {"pair": "Ni–Ni", "distance_Å": 7.85, "neighbours": 4, "spins": "parallel", "J_meV": 1.1}]}, "measured": ["The measured magnetic order is antiferromagnetic, at 6 and 10 K, by inelastic neutron scattering, on a single crystal (Petsch et al., arXiv:2304.02546, 2023).", "A real order can be non-collinear, or repeat over a longer distance than any of the few arrangements that are calculated.", "Measured on La2NiO4 (phase not stated): Curie-Weiss temperature -500 K (approximate, from high-temperature Curie-Weiss region above 200 K).", "Measured on La2NiO4 (phase not stated): Curie-Weiss temperature -500 K (approximate, high-temperature Curie-Weiss fit, magnetic susceptibility).", "Measured on La2NiO4 (Cmce): Néel temperature 320 K (roughly, in a field of 1 T, by SQUID magnetometry, on a single crystal).", "Measured on La2NiO4 (phase not stated): Néel temperature 325 K."], "structure": {"origin_choice": 2, "cell": {"a": 5.549, "c": 12.436}, "sites": [["La", "8i", 0.0103, 0.0103, 0.1366], ["Ni", "4c", 0, 0, 0.5], ["O", "4a", 0.75, 0.25, 0], ["O", "4e", 0.25, 0.25, 0.4802], ["O", "8i", 0.0392, 0.0392, 0.6778]], "relaxed_in": "r²SCAN+U (U = 2.4 eV on Ni)", "starting_structure": "a measured one from the Crystallography Open Database"}, "ground_state": {"method": "r²SCAN+U", "program": "dft", "energy_above_hull_meV_per_atom": 10, "magnetic_order": "antiferromagnetic"}, "notes_on_the_results": {"notes": ["In this calculation it is an insulator.", "All of one atom's couplings add up to: Ni +133 meV. In such a sum each counts as positive where it favours this order. The model fades them out between 7 and 14 Å, and each sum is of the faded ones, though the chief couplings are given whole. In the model, parallel spins lie 128 meV per spin above this order, with the structure held.", "In the model this order is stable against every small turn, so no spiral, canting or other order lies lower.", "In one direction its order has next to no stiffness, since its layers or chains are hardly coupled or since couplings cancel, and a lone layer or chain of such spins never quite orders. So the Monte Carlo's figure is only an estimate: the temperature at which the order spreads across the finite sample that was simulated, or across one of its layers. Whether and where the real crystal orders would depend on its anisotropy and on quantum fluctuations, which are left out.", "The response is on a k-mesh of 64 points, with a smearing of 0.05 eV.", "For Cr, Mn, Fe and Ni, r²SCAN's couplings are usually too strong (judging by Alaei et al., arXiv:2504.15764). Classical spins order too low, which partly hides that in the temperature."]}, "run_times": {"this_property": ["r²SCAN single point (28 atoms, 48 k-points, spin-polarised, light settings): 17 s on 16 vCPUs (AMD EPYC).", "r²SCAN single point with exchange couplings (28 atoms, 64 k-points, spin-polarised): 2.1 min on 16 vCPUs (Intel Xeon).", "UppASD, classical Heisenberg Monte Carlo temperature scan with the model's ground state and spin waves (4 spins and 236 couplings per cell, supercells of some thousands of spins): 3.1 min on 2 vCPUs (AMD EPYC).", "Together these used 44 vCPU-minutes."]}}